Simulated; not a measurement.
{"formula": "C18H12N6O4Zn", "space_group": "C2", "property": "band gap", "method": {"name": "HSE06, without phonons or spin–orbit coupling, but for the values that name the coupling", "program": "dft"}, "notes": ["Coordinates of k are in the reciprocal axes of the conventional cell."], "values": {"band_gap_eV": 4.39, "gap_type": "direct", "valence_top_at": "zone-boundary point k = (1, 0, −0.5)", "conduction_bottom_at": "zone-boundary point k = (1, 0, −0.5)", "least_direct_gap_eV": 4.39, "band_gap_with_spin_orbit_eV": 4.39}, "structure": {"cell": {"a": 13.06, "b": 7.882, "c": 8.172, "beta": 94.35}, "sites": [["Zn", "2a", 0, -0.001, 0], ["C", "4c", 0.0907, 0.2446, 0.2424], ["C", "4c", 0.0887, 0.8967, 0.7168], ["C", "4c", 0.1166, 0.5906, 0.6458], ["C", "4c", 0.1183, 0.7614, 0.6012], ["C", "4c", 0.1314, 0.4655, 0.5309], ["C", "4c", 0.1404, 0.8066, 0.4428], ["C", "4c", 0.1469, 0.5144, 0.3709], ["C", "4c", 0.1545, 0.6835, 0.326], ["C", "4c", 0.1964, 0.3883, 0.1051], ["O", "4c", 0.0603, 0.8422, 0.8549], ["O", "4c", 0.0907, 0.0477, 0.6753], ["N", "4c", 0.1036, 0.1636, 0.1051], ["N", "4c", 0.148, 0.3874, 0.2479], ["N", "4c", 0.1714, 0.2539, 0.0174], ["H", "4c", 0.0385, 0.2057, 0.3318], ["H", "4c", 0.1013, 0.5569, 0.7701], ["H", "4c", 0.13, 0.3324, 0.5646], ["H", "4c", 0.1422, 0.9398, 0.4114], ["H", "4c", 0.1674, 0.7179, 0.2008], ["H", "4c", 0.2483, 0.4878, 0.0736]], "relaxed_in": "r²SCAN+rVV10", "starting_structure": "a measured one from the Crystallography Open Database"}, "ground_state": {"method": "r²SCAN+rVV10", "program": "dft", "energy_above_hull_meV_per_atom": 240, "band_gap_eV": 3.62, "magnetic_order": "none"}, "notes_on_the_results": {"notes": ["The valence bands are as high at the zone-boundary point k = (1, 0, 0), to within 0.01 eV.", "Spin–orbit coupling doesn't change the gap in r²SCAN on this structure, and so is taken not to change HSE06's.", "The remaining notes are on the crystal's structure and ground state.", "Its volume ends 5% smaller than in the measured structure from which it began. The calculation leaves out thermal and zero-point expansion."], "on_the_method": {"known_error": "In our tests on crystals other than halides to which it gave 4 to 6 eV, HSE06 missed 14 measured band gaps by 0.4 eV on average, nearly always too narrow, and 28 edges of absorption by as much, either way."}}, "run_times": {"this_property": ["HSE06 single point with band energies (41 atoms, 18 k-points, bands at 5 k-points): 61 s on 16 vCPUs (AMD EPYC).", "r²SCAN single point (41 atoms, 24 k-points): 23 s on 4 vCPUs (AMD EPYC).", "r²SCAN single point (41 atoms, 90 k-points): 21 s on 16 vCPUs (AMD EPYC).", "r²SCAN single point with band energies, 2 runs (41 atoms, 24 k-points): 12 s (bands at 21 k-points) and 20 s (bands at 43 k-points) on 16 vCPUs (AMD EPYC).", "r²SCAN+SOC single point with band energies (41 atoms, 24 k-points, with a search for the band edges over many further k-points): 83 s on 16 vCPUs (AMD EPYC).", "Together these used 54 vCPU-minutes.", "Of these, the runs added for a study of the band edges with spin–orbit coupling (methods run: r²SCAN, r²SCAN+SOC) used 38 vCPU-minutes.", "A calculation may also rest on runs that weren't added for it."]}}